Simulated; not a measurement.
{"formula": "Ni20Zn3B6", "space_group": "Fm-3m", "property": "relaxed structure and formation energy", "method": {"name": "r²SCAN", "program": "dft", "known_error": "On alloys and other crystals with few anions or none in our tests, it missed measured formation enthalpies by 0.05 eV per atom and volumes by 1.5% on average. Its competing phases and elements may have used one too. Put on one zero, their energies agreed within 0.13 meV per atom in nine of ten, but about one magnetic run in fifty ended in another state."}, "notes": ["A learned potential took the relaxation's first steps, and DFT finished it. No distortion of lower symmetry was looked for, except any that an order of spins or orbitals brings, so the crystal may be unstable against one.", "The hull is built from a list of measured and predicted phases of these elements, in the same method. Most of those were relaxed by a learned potential and then loosely by DFT, which in a few left the potential's cell as it was.", "In our tests the cohesive energies of 22 transition metals missed by 0.4 eV per atom on average, and a compound carries its elements' errors in proportion.", "The states at the Fermi level are averaged over about 0.1 eV.", "A label such as Ni1 counts that element's sites, in the structure's order.", "Our list of phases has no other structure of this formula, so none was compared."], "structure": {"cell": {"a": 10.392}, "sites": [["Ni", "32f", 0.383, 0.383, 0.383], ["Ni", "48h", 0, 0.169, 0.169], ["Zn", "4a", 0, 0, 0], ["Zn", "8c", 0.25, 0.25, 0.25], ["B", "24e", 0.275, 0, 0]], "relaxed_in": "r²SCAN", "before_relaxation": {"source": "a calculated one from the Materials Project", "space_group": "Fm-3m", "cell": {"a": 10.391}, "sites": [["Ni", "32f", 0.383, 0.383, 0.383], ["Ni", "48h", 0, 0.1691, 0.1691], ["Zn", "4a", 0, 0, 0], ["Zn", "8c", 0.25, 0.25, 0.25], ["B", "24e", 0.2748, 0, 0]]}}, "values": {"formation_energy_eV_per_atom": -0.271, "energy_above_hull_meV_per_atom": 0, "cohesive_energy_eV_per_atom": 4.91, "band_gap_eV": 0.0, "states_at_fermi_level_per_eV_per_atom": 0.46, "unenhanced_sommerfeld_coefficient_mJ_per_K2_per_mol_of_atoms": 1.08, "density_g_per_cm3": 8.49, "volume_Å3_per_atom": 9.67, "magnetic_order": "none", "dimensions_of_bonding": 3, "is_polar": false, "nearest_neighbours_Å": {"Ni–B": 2.05, "Ni–Zn": 2.39}, "neighbours": {"Ni1": "3 B at 2.05 Å, 1 Zn at 2.39 Å and 9 Ni (3 at 2.43 and 6 at 2.59 Å)", "Ni2": "2 B at 2.07 Å (154° apart), 9 Ni (1 at 2.38, 4 at 2.48 and 4 at 2.59 Å) and 3 Zn (1 at 2.48 and 2 at 2.86 Å)", "Zn1": "12 Ni at 2.48 Å [cuboctahedron]", "Zn2": "16 Ni (4 at 2.39 and 12 at 2.86 Å)", "B": "8 Ni (4 at 2.05 and 4 at 2.07 Å) [BNi₈ square antiprism]"}, "lowest_mixture_of_other_formulas": [{"formula": "Ni21Zn2B6", "space_group": "Fm-3m", "share_of_atoms": 0.714, "formation_energy_eV_per_atom": -0.251, "structure_is_from": "Alexandria"}, {"formula": "Ni2B", "space_group": "I4/mcm", "share_of_atoms": 0.177, "formation_energy_eV_per_atom": -0.288, "structure_is_from": "the Materials Project"}, {"formula": "NiZn", "space_group": "P4/mmm", "share_of_atoms": 0.108, "formation_energy_eV_per_atom": -0.254, "structure_is_from": "the Materials Project"}], "energy_above_that_mixture_meV_per_atom": -13}, "measured": ["Measured: volume 10.14 Å³/atom (diffraction)."], "notes_on_the_results": {"notes": ["The formation energy is relative to ferromagnetic fcc Ni, hcp Zn and α-rhombohedral B.", "The relaxed crystal is itself among the listed phases, one from the Materials Project, and the Materials Project or the COD lists a sample in its space group.", "No lower state came from starting with parallel or opposed spins."]}, "run_times": {"relaxation_and_ground_state": ["The learned potential PET-OMat, first guess at the structure, which DFT may not use (29 atoms): 9 s on 4 vCPUs (AMD EPYC).", "r²SCAN single point, 6 runs (29 atoms): from 15 s (5×5×5 k-mesh, light settings) to 33 s (5×5×5 k-mesh, spin-polarised, light settings) on 4 vCPUs (AMD EPYC), summing to 2.3 min.", "r²SCAN single point, 6 runs: from 18 s (29 atoms, 5×5×5 k-mesh, spin-polarised, light settings) to 69 s (58 atoms, 64 k-points, spin-polarised, light settings) on 16 vCPUs (AMD EPYC), summing to 3.9 min.", "r²SCAN relaxation (29 atoms, 5×5×5 k-mesh, 5 steps): 14 s on 16 vCPUs (AMD EPYC).", "r²SCAN single point with band energies (29 atoms, 6×6×6 k-mesh, bands at 47 k-points): 23 s on 16 vCPUs (AMD EPYC).", "Together these used 82 vCPU-minutes."]}}